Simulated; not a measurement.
{"formula": "Ba2Ag2TeSF2", "space_group": "P4mm", "property": "piezoelectric response", "method": {"name": "r²SCAN, from the Berry phases and stresses of strained cells, the Born charges and the vibrations at Γ, at 0 K", "program": "dft", "known_error": "In our tests of r²SCAN on three crystals like wurtzite, d₃₃ was 2 to 20% from the measured one, and a soft crystal's coefficients, or those whose electrons' and atoms' parts largely cancel, can be much further off."}, "notes": ["The coefficients are the independent ones of one domain, in Voigt's notation, with x along a and y in the plane of a and b. e is for a held strain, and d for a free crystal. Both change sign in the inverted crystal.", "The values leave out spin–orbit coupling.", "The remaining notes are on the crystal's structure and ground state.", "r²SCAN puts Cu's and Ag's filled d levels too high, so such a compound's gap is typically 0.6 to 1.1 eV too narrow, and can close.", "With spin–orbit coupling a gap in r²SCAN is usually too narrow, so it needn't be nearer the real one than the gap without."], "caution": "Some of these results are doubtful; see the notes after them.", "structure": {"cell": {"a": 4.389, "c": 9.609}, "sites": [["Ag", "2c", 0.5, 0, 0], ["Ba", "1a", 0, 0, 0.3124], ["Ba", "1b", 0.5, 0.5, 0.6223], ["Te", "1a", 0, 0, 0.8064], ["S", "1b", 0.5, 0.5, 0.1673], ["F", "2c", 0.5, 0, 0.4706]], "relaxed_in": "r²SCAN", "starting_structure": "a calculated one from the Open Quantum Materials Database"}, "values": {"largest_longitudinal_e_C_per_m2": 0.05, "largest_longitudinal_d_pC_per_N": 1.0, "largest_shear_d_pC_per_N": 2.6, "size_of_hydrostatic_d_pC_per_N": 0.1, "largest_longitudinal_g_mV_m_per_N": 7.8, "largest_thickness_coupling_k2_percent": 0.0, "largest_shear_thickness_coupling_k2_percent": 0.1, "largest_clamped_film_e31f_C_per_m2": 0.07, "largest_harvesting_figure_GPa": 0.04, "e_C_per_m2": {"e15": 0.08, "e31": -0.01, "e33": 0.01}, "d_pC_per_N": {"d15": 2.6, "d31": -0.2, "d33": 0.4}, "elastic_constants_GPa": {"C11": 96.2, "C12": 26.4, "C13": 41.1, "C33": 60.2, "C44": 28.6, "C66": 17.9}}, "ground_state": {"method": "r²SCAN", "program": "dft", "energy_above_hull_meV_per_atom": 12, "magnetic_order": "none"}, "notes_on_the_results": {"notes": ["The longitudinal e is largest in size along any direction 54° from c, at +0.05 C/m². Of that, −0.02 comes from the electrons with the atoms held, and +0.07 from the atoms' shifts, to which the vibration at 188 cm⁻¹ (67% S, 12% Te and 12% F, by kinetic energy) gives +0.16.", "A plate's most nearly longitudinal thickness vibration has a coupling k² of under 0.1%, however the plate is cut. A shear thickness vibration's k² is up to 0.1%, with the normal along any direction normal to c. Its motion is along (x, y, z) = (0.00, 0.00, 1.00) if the normal lies along x, with an e of 0.08 C/m² in size and a stiffness at zero field of 28.6 GPa. The static permittivity along that normal is 16.0.", "In a film that its substrate holds in the plane, the transverse coefficient e₃₁,f, which is the charge on its faces for a stretch in the plane, is up to 0.07 C/m² in size, with the film's normal along any direction 45° from c. With that normal, e₃₁,f is −0.07 C/m² for a stretch along (x, y, z) = (−0.70, 0.00, 0.71) if the normal lies between x and z, against −0.04 for one across that. Of the −0.07, +0.04 comes from the electrons with the atoms held, and −0.11 from the atoms' shifts, to which the vibration at 146 cm⁻¹ (72% S, 12% Te and 12% Ag, by kinetic energy) gives −0.18. The harvesting figure e₃₁,f²/ε is under 0.1 GPa.", "In size, the largest longitudinal d is 1.0 pC/N, along any direction 51° from c. The largest voltage coefficient g of a plate with electrodes on its faces, which is d over the free crystal's permittivity, both along its normal, is 7.8 mV m/N, along any direction 48° from c. The largest shear coefficient of any cut is 2.6 pC/N in size, with the field along any direction normal to c, and the shear in a plane that contains the field. The hydrostatic coefficient, which is the polarisation that an equal pressure on all sides gives, is 0.1 pC/N in size. For a field along the polar axis, in whichever sense gives the larger result, the least of the three principal strain coefficients is −0.2 pC/N. That is no further from zero than its error of 0.8 pC/N, so its sign isn't settled.", "No total e here reaches 0.1 C/m², and two programs' values can differ by 0.02 C/m², so e and the figures that follow from it are rough."]}, "run_times": {"this_property": ["r²SCAN DFPT Γ-point phonons, permittivity and Born charges with their ground state (8 atoms, 72 k-points, 200-point k-mesh for the density and further k-points of its own for the field's response): 44 s on 16 vCPUs (Intel Xeon).", "r²SCAN single point with Berry-phase polarisation, 5 runs (8 atoms, 256 k-points): 37 to 55 s each on 4 vCPUs (Intel Xeon), summing to 4.0 min.", "Together these used 28 vCPU-minutes."]}}